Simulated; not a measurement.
{"formula": "Ca3Ag3Sb2As", "space_group": "P-62m", "property": "plasma frequency and Fermi velocity", "method": {"name": "r²SCAN", "program": "The DFT code and BoltzTraP2 26.3.1", "known_error": "In our tests on 28 metals, its plasma frequencies missed the measured ones by 13% in the median and were mostly too high, most of all in the magnets Fe and FeSn, at 1.7 and 2.6 times the measured."}, "notes": ["The remaining notes are on the crystal's structure and ground state.", "The ground state's two gaps alone don't show whether spin–orbit coupling has inverted the bands."], "caution": "Some of these results are doubtful; see the notes after them.", "values": {"plasma_frequency_eV": null, "rms_fermi_velocity_1e5_m_per_s": null, "resistivity_times_mean_free_path_1e-16_ohm_m2": null}, "structure": {"cell": {"a": 7.433, "c": 4.479}, "sites": [["Ca", "3f", 0.399, 0, 0], ["Ag", "3g", 0.7596, 0, 0.5], ["Sb", "2d", "1/3", "2/3", 0.5], ["As", "1a", 0, 0, 0]], "relaxed_in": "r²SCAN", "starting_structure": "a calculated one from the Open Quantum Materials Database"}, "ground_state": {"method": "r²SCAN", "program": "dft", "energy_above_hull_meV_per_atom": 23, "magnetic_order": "none"}, "notes_on_the_results": {"notes": ["The sums over the Fermi surface are at 300 K, without spin–orbit coupling. The plasma frequency is Drude's, unscreened. All electrons are taken to have one mean free path λ, which isn't calculated. Correlations that make electrons heavier are left out. The figures below failed a check, so they are only a guide, and aren't given as values.", "The plasma frequency is 0.20 eV in the ab plane and 0.36 along c, with a root mean square of 0.26. The root-mean-square velocity is 4.70 × 10⁵ m/s. On their own k-mesh, these sums have 0.003 states per eV and atom at the Fermi level.", "The resistivity times λ is 6100 × 10⁻¹⁶ Ω m² in the ab plane and 2000 along c, with a harmonic mean of 3600. A product of over 999 isn't given as a value, since it is only rough, and the k-mesh's noise can make it far too low.", "With under 0.02 states per eV and atom at the Fermi level the sums are unsure, since the k-meshes may miss or misjudge such small pockets of carriers. The valence and conduction bands overlap by next to nothing, if at all, so the number of carriers depends strongly on the temperature.", "A plasma frequency under 0.2 eV may be mostly the k-mesh's noise.", "A check of the slopes at some points suggests that the interpolation makes the plasma frequency about 4% too low.", "The remaining notes are on the crystal's structure and ground state.", "The ground state's bands, in r²SCAN, touch or overlap only slightly, and that functional can close a real gap."]}, "run_times": {"this_property": ["r²SCAN single point with band energies, 2 runs (9 atoms, 175 k-points): 27 s (bands at 48 k-points) and 31 s (bands at 96 k-points) on 4 vCPUs (AMD EPYC).", "r²SCAN single point with band energies, 18 runs (9 atoms, 175 k-points): from 12 s (bands at 220 k-points) to 68 s (bands at 1,538 k-points) on 16 vCPUs (AMD EPYC), summing to 11 min.", "BoltzTraP2, band interpolation and Boltzmann transport, 5 runs (9 atoms, 2 bands): from 2 s (48 irreducible k-points) to 14 s (1,344 irreducible k-points) on 4 vCPUs (AMD EPYC), summing to 23 s.", "BoltzTraP2, band interpolation and Boltzmann transport, 2 runs (9 atoms, 2 bands): 60 s (3,480 irreducible k-points) and 8.2 min (9,225 irreducible k-points) on 32 vCPUs (AMD EPYC).", "Together these used 8.0 vCPU-hours."]}}